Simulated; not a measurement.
{"formula": "BiFe2Si2O9", "space_group": "P1", "property": "magnetic ground state among collinear orders", "method": {"name": "r²SCAN+U+rVV10 (U = 2.5 eV on Fe)", "program": "dft", "known_error": "On oxides and halides with a U in our tests, it told rightly whether a magnet has a net moment or is an antiferromagnet in 158 of 184, missed measured ordered moments by 0.3 μB on average, and gave an order to 10 of 11 that really have none. Its competing phases and elements may have used any of our builds. Put on one zero, their energies agreed within 0.13 meV per atom in nine of ten, but about one magnetic run in fifty ended in another state."}, "notes": ["The moments are spins alone, and a site's is that within a sphere whose radius is about 0.4 of its atom's shortest bond.", "A label such as Fe2 counts that element's sites, in the structure's order.", "The values with spin–orbit coupling rest on a further run, with no atom moved and the spins started along c. All the others leave it out.", "In our tests on oxides, the gap in r²SCAN with a U missed measured ones by 0.5 eV on average, and was about as often too wide as too narrow."], "caution": "Some of these results are doubtful; see the notes after them.", "values": {"magnetic_order": "ferrimagnetic", "kind_of_order_is_decided_in_this_method": false, "net_moment_μB_per_formula_unit": 1.0, "magnetisation_T": 0.067, "site_moments_μB": {"Fe2": 3.98, "Fe1": -3.23, "O3": 0.07, "O8": 0.1, "O1": 0.08}, "with_spin_orbit": {"sizes_of_spin_moments_μB": {"Fe": {"from": 3.22, "to": 3.98}}, "net_spin_moment_μB_per_formula_unit": 1.0}, "without_it_on_the_same_k_points": {"sizes_of_spin_moments_μB": {"Fe": {"from": 3.22, "to": 3.98}}, "net_spin_moment_μB_per_formula_unit": 1.0}, "list_of_orders_from_another_structure_or_filling": [{"order": "spins opposed in none of the Fe–Fe pairs at 2.90 Å, none at 3.04 Å and all at 7.68 Å", "energy_meV_per_magnetic_atom": -0.1}, {"order": "parallel spins", "energy_meV_per_magnetic_atom": 0}, {"order": "spins opposed in none of the Fe–Fe pairs at 2.90 Å, half at 3.04 Å and all at 7.68 Å", "energy_meV_per_magnetic_atom": 5.0}, {"order": "spins opposed in none of the Fe–Fe pairs at 2.90 Å, half at 3.04 Å and none at 7.68 Å", "energy_meV_per_magnetic_atom": 5.8}, {"order": "spins opposed in all of the Fe–Fe pairs at 2.90 Å, half at 3.04 Å and none at 7.68 Å", "energy_meV_per_magnetic_atom": 27}, {"order": "the ground state's order (spins opposed in all of the Fe–Fe pairs at 2.90 Å, all at 3.04 Å and none at 7.68 Å)", "energy_meV_per_magnetic_atom": 54}]}, "structure": {"cell": {"a": 5.147, "b": 5.186, "c": 7.639, "alpha": 95.53, "beta": 96.46, "gamma": 119.22}, "sites": [["Bi", "1a", 0, 0, 0], ["Fe", "1a", 0.4322, 0.7516, 0.2823], ["Fe", "1a", 0.7521, 0.4262, 0.2756], ["Si", "1a", 0.2155, 0.5515, 0.6498], ["Si", "1a", 0.5533, 0.2075, 0.6474], ["O", "1a", 0.0682, 0.7021, 0.148], ["O", "1a", 0.1315, 0.5085, 0.4372], ["O", "1a", 0.3927, 0.4009, 0.1324], ["O", "1a", 0.4022, 0.9069, 0.738], ["O", "1a", 0.4178, 0.4111, 0.7224], ["O", "1a", 0.4992, 0.1327, 0.4342], ["O", "1a", 0.6943, 0.0454, 0.1435], ["O", "1a", 0.7244, 0.7502, 0.4186], ["O", "1a", 0.9122, 0.3941, 0.7378]], "relaxed_in": "r²SCAN+U+rVV10 (U = 2.5 eV on Fe)", "starting_structure": "a calculated one from the Alexandria database"}, "ground_state": {"method": "r²SCAN+U+rVV10", "program": "dft", "energy_above_hull_meV_per_atom": 82}, "notes_on_the_results": {"notes": ["By their coarse meshes of k-points, the list's energies can be several meV off.", "The runs in the list of orders had another structure, spin state or filling of the orbitals than the ground state, so their energies don't measure the coupling of its spins.", "The crystal's relaxation began in space group Cm with 14 atoms in the primitive cell, and didn't keep that symmetry.", "The magnetic order is undecided, since the lowest states are too close to rank with confidence. One of them has opposed spins and no net moment, and the values are for another. Spins are opposed in all of the Fe1–Fe2 pairs at 2.88 Å and in all at 3.05 Å.", "This is the lowest state found from 13 collinear starts. The list's distances and energies, per Fe, are from rougher runs with fewer k-points, on the structure to which parallel spins first relaxed. With the two compared states relaxed and with the full k-points, this state lies 27 meV per Fe below parallel spins. The order that is lowest in the list has no final run to set against this one, so the pattern of the opposed spins is in doubt. The gap depends on the order: in r²SCAN+U+rVV10 and on the same k-points, another state, with opposed spins and no net moment, has a gap that is 0.15 eV wider. The list leaves out further states, from +10.1 up. In the list, the state at +54 is a metal.", "This order ends lower than in the list, after a relaxation that shifts atoms by up to 0.12 Å.", "Parallel spins gain 54 meV per Fe by a distortion that changes the crystal's symmetry, to which an opposed order led, and the comparison allows for that.", "The electrons with a U may settle in several states, and this is the lowest that a search found in this cell."]}}